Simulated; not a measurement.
{"formula": "Na2CeScCl8", "space_group": "P2/m", "property": "refractive index and optical absorption", "method": {"name": "r²SCAN+U by independent particles, moved to HSE06's gap, without excitons, local fields, phonons or spin–orbit coupling", "program": "dft", "known_error": "We have no test on magnets, and in our tests on 54 other crystals with direct gaps over 1.2 eV, it missed the refractive index measured below the gap by 3% on average."}, "notes": ["Spin–orbit coupling, which is left out, splits a partly filled f shell, and may change the gap and this spectrum markedly.", "The onsets share the error of HSE06's gap. We have no test on such magnets, and in our tests on 44 magnetic insulators of 3d metals HSE06 missed the measured gap by 0.7 eV on average.", "Coordinates of k are in the reciprocal axes of the conventional cell.", "The remaining notes are on the crystal's structure and ground state.", "In our tests on UO₂, CeO₂ and CeF₃, the gap in r²SCAN+U was about 1 to 3 eV too narrow (against the measured gaps in Chen and Kaltsoyannis, J. Phys. Chem. C 126, 11426, 2022; Lukens et al., Chemical Science, 2023; and Itoh et al., Journal of Luminescence, 2009).", "r²SCAN+U can choose the wrong magnetic order, or give one to a crystal that really has none."], "caution": "Some of these results are doubtful; see the notes after them.", "values": {"refractive_index_at_long_wavelengths": 1.65, "electronic_permittivity": 2.74, "refractive_index_at_589_nm": 1.68, "refractive_index_at_589_nm_by_polarisation": {"at 37° from a": 1.63, "along b": 1.68, "at 40° from c": 1.71}, "birefringence_at_long_wavelengths": 0.071, "birefringence_at_589_nm": 0.078, "abbe_number": 46, "onset_of_direct_absorption_at_1_per_μm_eV": 5.72, "onset_above_band_gap_eV": 1.54, "onset_of_direct_absorption_at_10_per_μm_eV": 6.61, "direct_absorption_at_589_nm_per_μm": 0, "efficiency_of_an_ideal_solar_cell_0.5_μm_thick_by_direct_absorption_percent": 0.0}, "structure": {"cell": {"a": 6.229, "b": 8.147, "c": 6.479, "beta": 92.41}, "sites": [["Na", "2i", 0, 0.262, 0], ["Ce", "1g", 0.5, 0, 0.5], ["Sc", "1h", 0.5, 0.5, 0.5], ["Cl", "2m", 0.2281, 0, 0.1648], ["Cl", "2n", 0.2536, 0.5, 0.1947], ["Cl", "4o", 0.2806, 0.2732, 0.6567]], "relaxed_in": "r²SCAN+U (U = 1 eV on Ce)", "starting_structure": "a calculated one from the Alexandria database"}, "ground_state": {"method": "r²SCAN+U", "program": "dft", "energy_above_hull_meV_per_atom": 45, "magnetic_order": "ferromagnetic", "kind_of_order_is_decided_in_this_method": false}, "notes_on_the_results": {"notes": ["Every transition is moved up by 2.19 eV, which makes the least direct gap 4.18 eV, as in HSE06. That is also its band gap.", "The transition across r²SCAN+U's least direct gap, at the zone-boundary point k = (0.5, 0.5, −0.5), is forbidden or nearly so: its Kane energy 2|p|²/m is under 0.01 eV. The first transition at that point whose mean Kane energy is 1 eV or more lies 2.85 eV higher.", "Direct absorption that is under 1 per μm, but can still matter in a thick piece, begins at the least direct gap of 4.18 eV.", "Some polarisation reaches 1 per μm at 5.65 eV, and at 6.20 eV all of them do, a spread of 0.55 eV. The first polarisation lies at 43° from c and the last at 35° from c, 8° apart. In between, the strongest absorption falls back to 0.31 per μm, at 5.94 eV.", "Up to 11 eV, the mean ε₂, smoothed by 0.1 eV, has peaks of 2.5 at 7.0 eV, 2.2 at 7.4 eV, 2.6 at 8.6 eV and 2.8 at 10.4 eV.", "The shift exceeds the gap that it corrects, so the strength of the absorption near the edge is uncertain. Where that absorption is strong, the index is uncertain too, even at long wavelengths. In a magnet one shift for all transitions is crude, and those within an ion's own shell, which colour many such crystals, are missing. r²SCAN+U misplaces the f levels of Ce, so the transitions from or to them are unreliable.", "The remaining notes are on the crystal's structure and ground state.", "The magnetic order is undecided, since the lowest states are too close to rank with confidence."]}, "run_times": {"this_property": ["HSE06 single point with band energies (12 atoms, 24 k-points, bands at 4 k-points, spin-polarised): 3.1 min on 16 vCPUs (Intel Xeon).", "r²SCAN+U single point with independent-particle optics, 2 runs (12 atoms, 128 k-points, spin-polarised): 69 s (1 k-point for the optics, 40 empty bands) and 12 min (76 empty bands, k·p interpolation between the k-points) on 16 vCPUs (Intel Xeon).", "Together these used 4.2 vCPU-hours."]}}